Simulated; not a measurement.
{"formula": "GdMoO4F", "space_group": "P2_1/c", "property": "orbital make-up of the electronic states", "method": {"name": "r²SCAN, with Löwdin's projections of the states", "program": "our DFT code", "known_error": "In our tests on 61 crystals, our DFT code and VASP agreed within 0.05 eV on a centre and 1 point on a share nine times in ten, but another choice of orbitals often changes a share by 10 to 60% of itself, and typically moves a centre by 0.1 eV, or by 0.3 for an early metal's d and 0.7 for a metal's p."}, "notes": ["Our DFT code projects the states on free atoms' orbitals, made orthogonal by Löwdin's method, and our own script averages over energy, so counts and shares are approximate.", "A shell's centre is the mean energy of the middle 80% of its filled states, over all its element's atoms, and its marks are the means around their 10% and 90% points. Its count includes its share of the bonds, so a formally empty shell has one too.", "What a shell has below the lowest energy that is counted, as in the 2s bands of N, O and F, is left out, so its count can be short.", "r²SCAN puts Gd's filled 4f states about 3 eV too high, and its empty ones too low.", "Energies are from the valence-band top, and states are counted down to −12 eV. A shell may have gaps between its marks, so its centre is a mean and needn't be a level. Weight in a distant band can pull a mark far out, and the centre too.", "The shares of the highest filled and the lowest empty state are means over any states that are degenerate with them. Those within 0.3 eV can differ, since a flatter band nearby can outweigh that state.", "The rest of the states lies in shells that aren't named, such as most elements' outer s, or in no orbital, as between the atoms. Most metals' empty p shells aren't projected on, so their neighbours' counts and shares take in part of that weight.", "The d shell of Gd is wide enough to take in part of the neighbours' states, so its weight in the filled states can be too high.", "These states are calculated without spin–orbit coupling, which would split Gd 4f.", "The remaining notes are on the crystal's structure and ground state.", "In a wide-gap oxide of Ti, V, Nb, Ta, Mo or W, the gap in r²SCAN is typically 0 to 15% below the measured edge of absorption, by our tests.", "r²SCAN can choose the wrong magnetic order, or give one to a crystal that really has none."], "caution": "The crystal's structure or ground state is in some doubt; see the notes after the results.", "values": {"filled_shells": {"Gd 5d": {"electrons_per_atom": 1.0, "centre_eV": -2.84, "lower_mark_eV": -4.2, "upper_mark_eV": -0.9}, "Gd 4f": {"electrons_per_atom": 7.0, "centre_eV": -1.81, "lower_mark_eV": -2.4, "upper_mark_eV": -1.2}, "Mo 4d": {"electrons_per_atom": 3.4, "centre_eV": -3.59, "lower_mark_eV": -4.3, "upper_mark_eV": -2.3}, "O 2p": {"electrons_per_atom": 4.7, "centre_eV": -1.85, "lower_mark_eV": -4.0, "upper_mark_eV": -0.3}, "F 2p": {"electrons_per_atom": 5.6, "centre_eV": -2.26, "lower_mark_eV": -3.5, "upper_mark_eV": -0.9}}, "shares_within_0.3_eV_of_the_valence_band_top_percent": {"O 2p": 94, "F 2p": 2, "Gd 4f": 1, "Gd 5d": 1, "Mo 4d": 1, "the rest": 2}, "shares_within_0.3_eV_of_the_conduction_band_bottom_percent": {"Mo 4d": 54, "O 2p": 29, "Gd 5d": 9, "Gd 4f": 4, "the rest": 4}, "shares_of_the_highest_filled_state_percent": {"O 2p": 97, "F 2p": 1, "the rest": 1}, "shares_of_the_lowest_empty_state_percent": {"Mo 4d": 56, "O 2p": 24, "Gd 5d": 14, "Gd 4f": 1, "the rest": 4}}, "structure": {"cell": {"a": 5.257, "b": 12.41, "c": 6.74, "beta": 112.95}, "sites": [["Gd", "4e", 0.1385, 0.0527, 0.2993], ["Mo", "4e", 0.4223, 0.1428, 0.8701], ["O", "4e", 0.1953, 0.0661, 0.9606], ["O", "4e", 0.2665, 0.6535, 0.4106], ["O", "4e", 0.308, 0.2257, 0.2927], ["O", "4e", 0.4939, 0.0695, 0.6658], ["F", "4e", 0.0459, 0.5991, 0.9616]], "relaxed_in": "r²SCAN", "starting_structure": "a calculated one from the Materials Project"}, "ground_state": {"method": "r²SCAN", "program": "our DFT code", "energy_above_hull_meV_per_atom": 0, "magnetic_order": "antiferromagnetic", "kind_of_order_is_decided_in_this_method": false}, "notes_on_the_results": {"notes": ["The remaining notes are on the crystal's structure and ground state.", "The magnetic order is undecided, since the lowest states are too close to rank with confidence."]}, "run_times": {"this_property": ["Our DFT code, r²SCAN single point with density of states (28 atoms, 60 k-points, 540-point k-mesh for the density of states, spin-polarised): 5.0 min on 16 vCPUs (AMD EPYC)."]}}